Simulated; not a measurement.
{"formula": "Ca2Ni4Ge3P", "space_group": "P-4m2", "property": "Bader charges", "method": {"name": "r²SCAN, with Bader's analysis of the density", "program": "our DFT code", "known_error": "In our tests on over 100 crystals, our DFT code's and VASP's mean charges of an element differed by 0.01 e in the median, and by about 0.3 e at most, in perchlorates, where our DFT code's match a calculation with all the electrons."}, "notes": ["Sites are numbered by element in the order of the structure's list, and are given only where an element's atoms differ by 0.05 e or more.", "A Bader charge is not an oxidation state: in a salt it's usually smaller, and in an alloy it also counts how the atoms share the space.", "Our own script averages the atoms' charges, and gives any maximum of the density on a bond between two like atoms of a non-metal or metalloid to those atoms.", "Electrons between the atoms, as in an electride, count as an atom's unless the density has a maximum there."], "values": {"mean_charges_e": {"Ca": 1.4, "Ni": -0.32, "Ge": -0.28, "P": -0.66}, "charges_of_unlike_sites_e": {"Ge1": -0.04, "Ge2": -0.41}, "mean_basin_volumes_Å3": {"Ca": 12.8, "Ni": 14.5, "Ge": 18.6, "P": 18.2}}, "structure": {"cell": {"a": 4.07, "c": 9.518}, "sites": [["Ca", "2g", 0, 0.5, 0.2544], ["Ni", "1a", 0, 0, 0], ["Ni", "1b", 0.5, 0.5, 0], ["Ni", "2g", 0, 0.5, 0.6174], ["Ge", "1c", 0.5, 0.5, 0.5], ["Ge", "2g", 0, 0.5, 0.8723], ["P", "1d", 0, 0, 0.5]], "relaxed_in": "r²SCAN", "starting_structure": "a calculated one from the Alexandria database"}, "ground_state": {"method": "r²SCAN", "program": "our DFT code", "energy_above_hull_meV_per_atom": 67, "magnetic_order": "none"}, "run_times": {"this_property": ["Our DFT code, r²SCAN single point with Bader charges (10 atoms, 576 k-points): 74 s on 4 vCPUs (Intel Xeon)."]}}